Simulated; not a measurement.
{"formula": "SrPd4Ag8", "space_group": "I4/mmm", "property": "Bader charges", "method": {"name": "r²SCAN, with Bader's analysis of the density", "program": "our DFT code", "known_error": "In our tests on over 100 crystals, our DFT code's and VASP's mean charges of an element differed by 0.01 e in the median, and by about 0.3 e at most, in perchlorates, where our DFT code's match a calculation with all the electrons."}, "notes": ["Sites are numbered by element in the order of the structure's list, and are given only where an element's atoms differ by 0.05 e or more.", "A Bader charge is not an oxidation state: in a salt it's usually smaller, and in an alloy it also counts how the atoms share the space.", "Our own script averages the atoms' charges, and gives any maximum of the density on a bond between two like atoms of a non-metal or metalloid to those atoms.", "Electrons between the atoms, as in an electride, count as an atom's unless the density has a maximum there."], "values": {"mean_charges_e": {"Sr": 1.46, "Pd": -0.33, "Ag": -0.02}, "charges_of_unlike_sites_e": {"Ag1": 0.04, "Ag2": -0.08}, "mean_basin_volumes_Å3": {"Sr": 18.6, "Pd": 17.9, "Ag": 18.5}}, "structure": {"cell": {"a": 9.345, "c": 5.459}, "sites": [["Sr", "2a", 0, 0, 0], ["Pd", "8f", 0.25, 0.25, 0.25], ["Ag", "8i", 0.3494, 0, 0], ["Ag", "8j", 0.2769, 0.5, 0]], "relaxed_in": "r²SCAN", "starting_structure": "a calculated one from the Alexandria database"}, "ground_state": {"method": "r²SCAN", "program": "our DFT code", "energy_above_hull_meV_per_atom": 20, "magnetic_order": "none"}, "run_times": {"this_property": ["Our DFT code, r²SCAN single point with Bader charges (13 atoms, 360 k-points): 36 s on 4 vCPUs (AMD EPYC)."]}}